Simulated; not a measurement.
{"formula": "Ga5P3Se3", "space_group": "Pmm2", "property": "point defect", "of": {"defect": "interstitial P"}, "method": {"name": "r²SCAN supercell at one k-point, searched from several starting structures in PBEsol, corrected for its size, and set against HSE06's band edges", "program": "VASP 6.6.1, with our DFT code for the band edges and the permittivity, and pydefect 0.10.1 for the correction"}, "notes": ["Charges from +1 to −3 were calculated, in a supercell of 55 atoms whose images lie 9.5 Å apart. There, at one mean-value k-point, away from Γ, VASP relaxed 23 defect structures with PBEsol, and then, with r²SCAN, the best at each charge that the defect held. A relaxation stops, often at its first step in the second functional, once it is predicted to gain under 4 meV more in the first or 8 meV in the second, and that gain is counted. One that runs out of steps may have up to 50 meV left. The size correction (after Kumagai and Oba) uses a static permittivity of 10.4 to 11.9 by axis.", "Each charge's spin was chosen at a k-point that splits degenerate levels, and in PBEsol unless another came close there, so a higher one may be the true one. Only its likeliest places were calculated, so a lower one may have been missed. Only the nearest neighbours are listed, so longer bonds may be left out."], "caution": "Some of these results are doubtful; see the notes after them.", "structure": {"cell": {"a": 3.86, "b": 11.578, "c": 5.509}, "sites": [["Ga", "1a", 0, 0, 0], ["Ga", "2g", 0, 0.3365, 0.0084], ["Ga", "2h", 0.5, 0.1632, 0.4969], ["P", "1c", 0.5, 0, 0.7516], ["P", "2g", 0, 0.1667, 0.2493], ["Se", "1b", 0, 0.5, 0.2591], ["Se", "2h", 0.5, 0.3412, 0.7306]], "relaxed_in": "r²SCAN", "starting_structure": "a calculated one, made by putting other elements into a structure from the Materials Project or the Crystallography Open Database and relaxing it with the learned potential PET-OMat"}, "values": {"host_band_gap_eV": 1.59, "stable_charges": [1, -1], "further_charges_may_be_stable": true, "transition_levels": [{"charges": "+1/-1", "above_valence_band_eV": 0.79, "below_conduction_band_eV": 0.8}], "formation_energy_with_fermi_level_at_valence_band_top_eV": {"+1": 2.01, "0": 2.88, "-1": 3.6}, "formation_energy_with_fermi_level_in_mid_gap_eV": 2.8, "growth_for_these_energies": {"favours_the_defect": "most", "chemical_potentials_from_elements_at_0_K_eV": {"P": 0.0}, "in_equilibrium_with": ["the phases into which the crystal would decompose, in its place", "elemental P"]}, "opposite_growth": {"chemical_potentials_from_elements_at_0_K_eV": {"P": -0.39}, "in_equilibrium_with": ["the phases into which the crystal would decompose, in its place", "solid GaP from the Materials Project", "solid Ga₂Se₃ from the Materials Project", "solid Ga₇Se₁₀ (structure by analogy)"], "adds_to_formation_energy_eV": 0.39}, "capture_of_a_carrier": {"charge_before": 0, "captures": "hole", "zero_phonon_line_eV": 0.86, "relaxation_energy_eV": 0.93, "mean_phonon_energy_meV": null, "huang_rhys_factor": null, "classical_barrier_to_nonradiative_capture_eV": null, "emission_peak_if_radiative_eV": null, "emission_width_at_300_K_eV": null}}, "ground_state": {"method": "r²SCAN", "program": "our DFT code", "energy_above_hull_meV_per_atom": 6, "magnetic_order": "none"}, "notes_on_the_results": {"notes": ["Aligned by the mean electrostatic potential, HSE06's valence-band top lies 0.30 eV below r²SCAN's, and its conduction-band bottom 0.23 eV above r²SCAN's, whose gap is 1.06 eV with the supercell's settings. Unless it is said below, a deep level stays put while those edges move, so its depth changes by that edge's shift.", "The level (+1/−1) takes more than one electron at once, but there the charge 0 lies 0.07 eV higher, so near that a negative U isn't shown.", "At a charge of −1, it has 3 Ga at 2.27 to 2.43 Å and 1 Se at 2.28 Å, and one Se atom has moved 1.4 Å away from it. At a charge of +1, it has 2 Se at 2.19 to 2.37 Å and 1 Ga at 2.31 Å, and one Se atom has moved 0.7 Å away from it.", "These energies put the crystal 6 meV per atom above its competing phases of other formulas, which is within the functional's error, so it is taken as level with them, which narrows the chemical potentials' range or fixes them.", "At a charge of 0 the defect can capture a hole from the valence-band top, which frees 0.86 eV. The atoms then rearrange, by 35.1 amu^½ Å in mass-weighted distance, and give 0.93 eV to phonons, which is more than that, so it gives off no light. An atom moves by 1.5 Å or more, so that distance is too long if a like site lies nearer. By the forces that set off that motion, the phonons' mean energy is 9 meV, and so the Huang–Rhys factor is 103. The two states' parabolas cross 0.00 eV up, which is the classical barrier to capture without light. Any error in HSE06's gap passes into these energies. This capture is at the level (+1/0), 0.86 eV above the valence-band top and 0.73 eV below the conduction-band bottom. That isn't among the levels above, since the state at a charge of 0 misses being stable by 0.07 eV where it comes nearest. In that state, with one unpaired electron and 63% of the atoms' spin on two Se, it has 1 Se at 2.25 Å and 3 Ga at 2.32 to 2.38 Å, and one Se atom has moved 1.8 Å away from it. One pair of parabolas doesn't describe so long a move, so the phonons' energy, the Huang–Rhys factor and the barrier can't be trusted. In our tests in GaN, this method's emission peaks were 0.15 to 0.9 eV too low.", "Not every starting structure settled in the search for a distortion that traps a hole at a charge of −1, so a lower state at a charge of 0 may have been missed.", "These further numbers aren't settled. At a charge of 0 the search for a trapped hole found one that is bound by 0.69 eV, but without the hole that structure relaxes in PBEsol to 0.17 eV below the counted one at −1. The distortion that traps the hole costs 0.27 eV, so that its light would peak at 0.63 eV.", "With the Fermi level at the valence-band top, the formation energy is 8.38 eV at a charge of −3. By these runs that charge is never stable, and in a larger cell the defect may not keep it.", "The remaining notes are on the crystal's structure and ground state.", "At its size, the gap in r²SCAN is typically 20 to 40% too narrow, by our tests, and can be under half the real one."], "on_the_method": {"known_error": "This sort of defect wasn't checked systematically, but donors' levels deeper than 0.1 eV were 0.4 eV from measured ones on average, and anion vacancies' 0.6 eV; formation energies were 0.5 eV off for Schottky and Frenkel pairs, nearly all in halides, and a like calculation of neutral oxygen vacancies was 0.8 eV off."}}, "run_times": {"this_property": ["Our DFT code, r²SCAN single point (11 atoms, 32 k-points): 10 s on 4 vCPUs (AMD EPYC).", "Our DFT code, HSE06 single point with band energies (11 atoms, 64 k-points, bands at 4 k-points): 1.8 min on 16 vCPUs (AMD EPYC).", "Our DFT code, r²SCAN single point with band energies (11 atoms, 72 k-points, bands at 4 k-points): 13 s on 4 vCPUs (AMD EPYC).", "Our DFT code, r²SCAN DFPT Γ-point phonons, permittivity and Born charges with their ground state (11 atoms, 100 k-points, 384-point k-mesh for the density and further k-points of its own for the field's response): 87 s on 16 vCPUs (AMD EPYC).", "pydefect, finite-size charge corrections, 31 runs: 2 to 3 s each on 4 vCPUs (AMD EPYC), summing to 67 s.", "Its runs, timed or not, include those on the perfect crystal, and any on an element, but not those behind its hull of competing phases."]}}